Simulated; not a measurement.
{"formula": "Cs2Rb2CdP2", "space_group": "R-3m", "property": "effective masses", "method": {"name": "r²SCAN+rVV10 without spin–orbit coupling or phonons, as the bare bands' conductivity masses, averaged over each edge's carriers at 300 K", "program": "The DFT code and BoltzTraP2 26.3.1", "known_error": "We have no test on bands as narrow as its holes', whose masses depend strongly on the functional, and whose real carriers often hop as small polarons, while in our tests the electrons' masses of 12 semiconductors were 8% off HSE06's."}, "notes": ["A carrier's mass is the harmonic mean over directions.", "The distance to the next band is the least at one k-point, among the states within 0.1 eV of the edge.", "Coordinates of k are in the reciprocal axes of the conventional cell."], "caution": "The crystal's structure or ground state is in some doubt; see the notes after the results.", "structure": {"cell": {"a": 6.104, "c": 27.223}, "sites": [["Cs", "6c", 0, 0, 0.3865], ["Rb", "6c", 0, 0, 0.2094], ["Cd", "3a", 0, 0, 0], ["P", "6c", 0, 0, 0.0879]], "relaxed_in": "r²SCAN+rVV10", "starting_structure": "a calculated one from the Open Quantum Materials Database"}, "values": {"electron_mass_mₑ": 0.3, "electron_masses_by_direction_mₑ": {"in the ab plane": 0.33, "along c": 0.24}, "electron_density_of_states_mass_mₑ": 0.29, "effective_density_of_conduction_states_at_300_K_per_cm3": 3.9e+18, "conduction_bottom_at": "Γ", "distance_to_the_next_conduction_band_eV": 1.27, "hole_mass_mₑ": 3.1, "hole_masses_by_direction_mₑ": {"in the ab plane": 2.1, "along c": 21}, "hole_density_of_states_mass_mₑ": 7.3, "effective_density_of_valence_states_at_300_K_per_cm3": 4.9e+20, "valence_top_at": "zone-boundary point k = (0.5, 0, 0.5)", "distance_to_the_next_valence_band_eV": 0.16}, "ground_state": {"method": "r²SCAN+rVV10", "program": "dft", "energy_above_hull_meV_per_atom": 10, "magnetic_order": "none"}, "notes_on_the_results": {"notes": ["The remaining notes are on the crystal's structure and ground state.", "At its size, the gap in r²SCAN+rVV10 is typically 20 to 40% too narrow, by our tests, and can be under half the real one."]}, "run_times": {"this_property": ["r²SCAN+rVV10 single point with band energies, 2 runs (7 atoms, 32 k-points): 10 s (bands at 28 k-points) and 21 s (bands at 55 k-points) on 4 vCPUs (Intel Xeon).", "r²SCAN+rVV10 single point with band energies, 4 runs (7 atoms, 32 k-points): from 8 s (bands at 169 k-points) to 16 s (bands at 115 k-points) on 16 vCPUs, summing to 45 s.", "BoltzTraP2, band interpolation and Boltzmann transport (7 atoms, 4 bands, 327 irreducible k-points): 8 s on 4 vCPUs (Intel Xeon).", "Together these used 15 vCPU-minutes."]}}